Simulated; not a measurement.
{"title": "Diffusion of W through RuTi, by Ru vacancies", "series": ["Guests in RuTi, on the Ru site", "W in intermetallic compounds, on a host atom's site"], "method": "Plane-wave PAW DFT in our DFT code, in a neutral periodic cell of the ideal crystal, of fixed size, at 0 K, with no zero-point energy or spin–orbit coupling. The learned potential PET-OMat-S 1.0 proposed starting structures, and gives none of the values. r²SCAN relaxed them with quicker settings: a 2×2×2 k-mesh, a smearing of 0.2 eV, coarser grids, larger cores for a host's late metals, and plane waves that fade out around 390 eV. r²SCAN's energies are single points at those structures, on a 5×5×5 mesh (interpolated from a coarser one) with that cutoff at 450 eV and a search for lower electronic and magnetic states, and are extrapolated from a smearing of 0.1 eV to none. PBEsol, RPBE and optB86b-vdW gave single points on the coarse mesh, with spin only where r²SCAN has moments and with those structures stretched to each one's own lattice, and take r²SCAN's correction for the mesh.", "search": "The potential found 8 forms and tried 41 paths between them. r²SCAN then made 7 relaxations, screened the saddles that could matter by single points, and made 4 climbing-image elastic bands, from bent starts. No saddle's vibrations were calculated. The search allows one vacancy, within 5.6 Å of the guest, and at most one host atom on a wrong site, so it leaves out clusters of vacancies. This is diffusion through the perfect lattice, while in a real film grain boundaries are often much faster.", "definitions": "The migration barrier is the highest saddle of the lowest path found on which the guest can travel without end, over the defect's lowest form. The pair has to travel as a whole, so the vacancy must also get round the guest, or leave it and come back. A binding energy is positive where the two attract. The activation energies are the highest saddle over the lone guest on its site, with and without the cost of making the vacancy, and hold at low temperature while few guests are paired. But where a vacancy costs less than the binding energy, most guests on these sites are paired in equilibrium, so the one with equilibrium vacancies counts from the pair, and equals the migration barrier. Clusters aren't allowed for. A guest that prefers another sort of site has to pay that difference too. A removed host atom goes to a reservoir at either of two limits. Each is where the host meets that pure element (hexagonal close-packed Ru; hexagonal close-packed Ti) or, if that comes first, where the other element's vacancies cost nothing. Each method has its own limits, which are named as in r²SCAN. These are outer bounds, which ignore antisites, the host's other compounds and any that the guest would form. A relaxation volume is by how much the defect would swell a free crystal, and directions are on the conventional cell's three axes.", "known_errors": "Against measurements, the main method's activation energies with equilibrium vacancies, taken at a pure element's chemical potential or midway between the two and not at these records' narrower limits, were 51% off on average (2.25 eV, and at worst 101% too high, for Mo in MoSi₂) for 10 cases in TiC, ZrC, NbC, NiAl, MoSi₂, TiSi₂, CoSi₂ and TiN, and 9 were too high. That misses our mark for the values. The other functionals erred alike. The cell's size and the search's limits explain a part. The rest, which wasn't tested, is probably that real samples are off stoichiometry, and diffuse by clusters of defects or along boundaries. So diffusion in a real film may be many decades faster. The barrier wasn't checked apart from the other terms. In tests, a final mesh 1.6 times as dense moved 9 barriers by 0.01 eV on average (0.4% of their size, and 0.03 eV at most), and 21 vacancies' formation energies by 0.03 eV on average (1.4% of their size, and 0.13 eV at most). Cells of twice the size moved 14 barriers by 0.09 eV on average (3.0% of their size, and 0.39 eV at most), and 12 vacancies' formation energies by 0.07 eV on average (2.3% of their size, and 0.29 eV at most). VASP in our DFT code's place moved 7 barriers by 0.01 eV on average (0.3% of their size, and 0.02 eV at most), and 4 vacancies' formation energies by 0.01 eV on average (0.3% of their size, and 0.02 eV at most). The search can miss a lower path or form. Of 53 routes that a test searched again, twice as hard and with other potentials, 4 ended with a saddle or a resting form over 0.1 eV lower, and 2 with one that much higher, by up to 23% of the barrier. Binding energies are less sure in proportion. The denser mesh moved 7 of them by 0.03 eV on average (9% of their size, and 0.06 eV at most), and the larger cells moved 10 by 0.04 eV (10%, and 0.14 eV at most).", "doubts": ["Some of these results are doubtful; see the notes after them."], "host": {"name": "RuTi", "structure": "CsCl type", "space_group": "Pm-3m (221)", "r²SCAN lattice constants, Å": [3.066, 3.066, 3.066], "r²SCAN bulk modulus, GPa": 229, "supercell": "108 sites, at least 13.01 Å from their images", "formation energy, eV per atom": {"r²SCAN": -0.85, "PBEsol": -0.75, "RPBE": -0.74, "optB86b-vdW": -0.76}, "r²SCAN mean Bader charges, e": {"Ru": -1.45, "Ti": 1.45}, "r²SCAN chemical potentials, in eV from the pure elements'": {"Ru-rich": {"Ru": 0.0, "Ti": -1.7}, "Ti-rich": {"Ru": -1.7, "Ti": 0.0}}}, "values": {"migration barrier, eV": {"r²SCAN": 4.23, "PBEsol": 4.24, "RPBE": 3.94, "optB86b-vdW": 4.14}, "vacancy's formation energy, eV": {"against pure Ru": {"r²SCAN": 2.89, "PBEsol": 2.72, "RPBE": 2.51, "optB86b-vdW": 2.67}, "Ru-rich": {"r²SCAN": 2.89, "PBEsol": 2.72, "RPBE": 2.51, "optB86b-vdW": 2.67}, "Ti-rich": {"r²SCAN": 1.19, "PBEsol": 1.21, "RPBE": 1.03, "optB86b-vdW": 1.14}}, "activation energy with equilibrium vacancies, eV": {"Ru-rich": {"r²SCAN": 7.2, "PBEsol": 7.0, "RPBE": 6.52, "optB86b-vdW": 6.86}, "Ti-rich": {"r²SCAN": 5.5, "PBEsol": 5.49, "RPBE": 5.04, "optB86b-vdW": 5.33}}, "binding energy of the lowest pair, eV": {"r²SCAN": -0.08, "PBEsol": -0.04, "RPBE": -0.06, "optB86b-vdW": -0.04}, "activation energy at a fixed concentration of vacancies, eV": {"r²SCAN": 4.31, "PBEsol": 4.28, "RPBE": 4.01, "optB86b-vdW": 4.19}, "r²SCAN binding energy of a pair 5.31 Å apart, eV": -0.08, "the path's highest hop that moves the guest": {"in which": "the guest moves 2.57 Å and an atom of Ti moves 2.56 Å", "its top over the lowest pair, eV": {"r²SCAN": 3.77, "PBEsol": 3.71, "RPBE": 3.5, "optB86b-vdW": 3.69}}, "directions": "That barrier is for travel in all three dimensions.", "agreement": "r²SCAN, PBEsol, RPBE and optB86b-vdW put the migration barrier from 3.94 to 4.24 eV, a spread of 7% of r²SCAN's value."}, "rates": {"about": "Each is log₁₀ of a rate in s⁻¹, as ν exp(−E/kT) with that functional's energy. ν is 4.6 THz, the frequency in a sine-shaped well of the limiting hop's r²SCAN height, length and mass. That leaves out the entropy and the number of equivalent hops, which can add two or more decades, and an error of 0.1 eV is 0.75 decades at 400 °C.", "one pair's passages over the highest saddle": {"100 °C": {"r²SCAN": -44.5, "PBEsol": -44.5, "RPBE": -40.6, "optB86b-vdW": -43.3}, "400 °C": {"r²SCAN": -19.0, "PBEsol": -19.1, "RPBE": -16.9, "optB86b-vdW": -18.4}, "800 °C": {"r²SCAN": -7.2, "PBEsol": -7.2, "RPBE": -5.9, "optB86b-vdW": -6.8}}}, "the lowest form, in r²SCAN": {"form": "The guest is on a site of Ru, 0.01 Å from its centre. Empty site: Ru (5.3 Å from the guest).", "guest's nearest atoms' distances, Å": {"Ti": [2.65, 2.65, 2.65, 2.66, 2.66, 2.66, 2.66, 2.7], "Ru": [3.09, 3.09, 3.09, 3.1, 3.1, 3.1]}, "guest's Bader charge, e": -1.09, "guest's Bader volume, Å³": 20.2, "guest's moment, μB": 0.0, "relaxation volume, Å³": -1.0, "atoms around the guest (x y z from it, Å)": "Ti -1.53 1.53 -1.53; Ti -1.53 -1.54 1.53; Ti 1.54 1.53 1.53; Ti 1.54 1.53 -1.54; Ti -1.53 -1.54 -1.54; Ti 1.54 -1.54 1.53; Ti 1.54 -1.54 -1.54; Ti -1.56 1.56 1.56; Ru 0.00 0.00 3.09; Ru -3.09 0.00 0.00; Ru 0.00 3.09 0.00; Ru 0.01 -0.01 -3.10; Ru 0.01 -3.10 -0.01; Ru 3.10 -0.01 -0.01"}, "the highest saddle, in r²SCAN": {"on a hop in which": "an atom of Ru moves 3.09 Å", "that atom's nearest atoms' distances, Å": {"Ti": [2.34, 2.34, 2.36, 2.36]}, "guest's nearest atoms' distances, Å": {"Ti": [2.65, 2.65, 2.66, 2.66, 2.67, 2.67, 2.69, 2.69], "Ru": [3.03, 3.1, 3.12, 3.12, 3.12, 3.32]}, "guest's Bader charge, e": -1.16, "guest's Bader volume, Å³": 21.1, "guest's moment, μB": 0.0, "relaxation volume, Å³": 4.3, "atoms around the guest (x y z from it, Å)": "Ti -1.50 -1.54 1.55; Ti 1.51 -1.54 1.55; Ti 1.54 1.48 -1.59; Ti -1.54 1.48 -1.59; Ti -1.72 1.50 1.38; Ti 1.72 1.50 1.38; Ti -1.53 -1.59 -1.54; Ti 1.53 -1.59 -1.54; Ru 0.00 3.03 -0.03; Ru 0.00 -0.07 -3.10; Ru -3.12 -0.06 -0.04; Ru 3.12 -0.06 -0.04; Ru 0.00 -3.12 -0.01; Ru 0.00 1.50 2.96"}, "path": {"about": "Energies here are r²SCAN's with the quicker settings, over form A, which is the lowest with the final ones. These hops can be repeated without end, and each round advances the guest by 3.07 Å along [0 0 1] on average.", "forms": {"A": {"energy, eV": 0.0, "form": "The guest is on a site of Ru, 0.01 Å from its centre. Empty site: Ru (5.3 Å from the guest)."}, "B": {"energy, eV": 0.01, "form": "The guest is on a site of Ru, 0.01 Å from its centre. Empty site: Ru (4.3 Å from the guest)."}, "C": {"energy, eV": 0.23, "form": "The guest is on a site of Ru, 0.0 Å from its centre. Empty site: Ru (3.1 Å from the guest)."}, "D": {"energy, eV": 1.51, "form": "The guest is on a site of Ti, 0.07 Å from its centre. Empty or shared site: Ru (2.6 Å from the guest). An atom of Ti (2.6 Å from the guest) stands on a site of Ru."}}, "hops": [{"from": "B", "to": "C", "in which": "an atom of Ru moves 3.09 Å", "top, eV": 4.16}, {"from": "C", "to": "B", "in which": "an atom of Ru moves 3.09 Å", "top, eV": 4.16}, {"from": "B", "to": "D", "in which": "the guest moves 2.57 Å and an atom of Ti moves 2.56 Å", "top, eV": 3.68}, {"from": "D", "to": "D", "in which": "an atom of Ti moves 2.56 Å and an atom of Ti moves 2.56 Å", "top, eV": 3.49}, {"from": "D", "to": "B", "in which": "the guest moves 2.57 Å and an atom of Ti moves 2.56 Å", "top, eV": 3.68}]}, "notes_on_the_results": {"doubts": ["A host atom's hop limits the path, and atoms can take wrong sites well under its top. Cycles with two host atoms on wrong sites weren't tried, so the barrier is an upper bound."]}, "run_times": ["r²SCAN relaxation of the perfect supercell, in our DFT code (108 atoms): 68 s on 16 vCPUs (AMD EPYC).", "r²SCAN single points at the full cutoff, on the fine mesh with a search for lower electronic states, and on the coarse mesh, in our DFT code, 8 runs (107 to 108 atoms): 682 to 2,389 s each on 16 vCPUs (AMD EPYC, Intel Xeon).", "single points in PBEsol, RPBE, optB86b-vdW, in our DFT code, 4 runs (107 to 108 atoms): 183 to 4,922 s each on 8 vCPUs (AMD EPYC, AMD EPYC 9755).", "relaxations of a reference crystal or molecule in each functional, in our DFT code, 8 runs (1 to 2 atoms): 5 to 13 s each on 8 vCPUs (AMD EPYC).", "a search for forms and paths with the learned potential PET-OMat-S 1.0, which only proposes structures (107 atoms): 306 s on 8 vCPUs (Intel Xeon).", "a stretch of the search for the lowest path, which is many r²SCAN relaxations and elastic bands, in our DFT code, 4 runs (107 atoms): 3 to 8,227 s each on 16 vCPUs (AMD EPYC, Intel Xeon).", "a search for single sites' forms with the learned potential PET-OMat-S 1.0, which only proposes structures, 2 runs (107 to 108 atoms): 95 to 382 s each on 4 vCPUs (AMD EPYC).", "r²SCAN relaxations of one site, in our DFT code, 2 runs (107 to 108 atoms): 60 to 190 s each on 8 vCPUs (AMD EPYC)."]}